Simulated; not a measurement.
{"title": "Si₂Cl₆(g) → SiCl₃* + SiCl₃*, at an adatom and the nearest rest atom (bare Si and bare Si) on Si(111)-2×2 with adatoms", "sort": "dissociative adsorption", "process": "epitaxy on Si from the vapour, or its doping, pretreatment or contamination", "equation": "Si₂Cl₆(g) → SiCl₃* + SiCl₃*", "surface": "Si(111)-2×2 with adatoms: one adatom over a second-layer atom (the T4 site) and one rest atom in each 2×2 unit, as a model of the clean face's larger reconstruction. It is clean. The site is an adatom and the nearest rest atom (Si and Si), which are bare. In the equation, * marks a group on the surface.", "molecules": ["hexachlorodisilane"], "series": [{"series": "dissociative adsorption, as the reaction changes (crystal: Si; face: (111)-2×2 with adatoms; cover of the other sites: none; at an adatom and the nearest rest atom (bare Si and bare Si))", "what_changes": "the reaction", "here": "Si₂Cl₆(g) → SiCl₃* + SiCl₃*"}, {"series": "dissociative adsorption, as the crystal changes (reaction: Si₂Cl₆(g) → SiCl₃* + SiCl₃*; face: (111)-2×2 with adatoms; cover of the other sites: none; site: an adatom and the nearest rest atom)", "what_changes": "the crystal", "here": "Si, at an adatom and the nearest rest atom (bare Si and bare Si)"}], "method": {"slab": "The slab has 8 atomic layers, and was built at the bulk's r²SCAN+rVV10 lattice constants. Its lowest two layers are held, as is the underside's ending of H. The top's reconstruction and cover were chosen, and weren't tested against others. For this record DFT relaxed all but the 36 held atoms of the slab's 111 (Si₉₉H₁₂), in a periodic cell of 13.31 by 13.31 Å at 60° (1.54 nm²) that is 30 Å high.", "dft": "Plane-wave PAW DFT in our DFT code, with a cutoff of 510 eV (around which the plane waves fade out), a 2×2 mesh of k-points shifted from Γ by 0.5 and 0.5 of a step, Gaussian smearing of 0.02 eV and a dipole correction. Each gas is one molecule in a box, at the same cutoff. Structures were converged on r²SCAN+rVV10's own forces, to 0.03 eV/Å unless a doubt says otherwise, by our optimiser, in which a learned potential only chooses the next point. Each energy is then a single point with a search for lower electronic states, magnetic ones included. The values in HSE06-D3(BJ), rev-vdW-DF2 and RPBE are such single points on r²SCAN+rVV10's structures, and not those methods' own minima or saddles. RPBE has no dispersion term, so can put a state that dispersion binds, as it does a large adsorbed molecule, far too high.", "search": "Paths were searched with the potential PET-MAD (PET-MAD-S 1.6, learned from r²SCAN without spin), with D3(BJ) added. From 4 choices of reacting atoms it relaxed 240 poses with the bonds half made, tried to climb from 4 of them to saddles, and drove the bonds from 78 other starts, and found 0 paths. The choices were of these sorts: SiCl₃ goes to the Si adatom and SiCl₃ to the Si rest atom; SiCl₃ goes to the Si rest atom and SiCl₃ to the Si adatom. A path, or another reaction altogether, may exist.", "zero_point_terms": "They are harmonic, from the vibrations of 19 atoms at and around the reacting bonds, with all the others held. Each is for r²SCAN+rVV10's own states, and needn't suit a method whose value is between others."}, "known_errors": ["This sort of step missed our check against measurements. Against 3 measured activation energies of hydrides' and HCl's sticking on Si(001) and Ge(001), with zero-point terms added and the lowest of our mechanisms for each, r²SCAN+rVV10 was off by 0.33 eV on average (98% of their mean size), and too low in each. On the same structures the error was 0.26 eV (77%) in HSE06-D3(BJ), 0.21 eV (62%) in rev-vdW-DF2, 0.19 eV (57%) in RPBE. An apparent activation energy of sticking is only a rough measure of the saddle's energy from the gas.", "In 94 random steps of this kind, a second search with two to four times the tries found a path more than 0.1 eV lower, or one with no barrier, in 6, where barriers averaged 1.0 eV. Six slower ones hadn't ended, and neither search can find a mechanism that wasn't among its routes.", "On our structures, mostly of non-metals, VASP's single points repeated 133 of r²SCAN+rVV10's barriers to 0.008 eV on average (1% of their mean size), and 159 reaction energies to 0.012 eV (1%). A finer k-mesh moved such values by under 0.01 eV on average (under 1%), and by 0.17 eV at most.", "Energies are electronic ones, extrapolated to no smearing, with no zero-point, thermal or entropy terms and no spin–orbit coupling. They hold for this slab and coverage, and the slab's size wasn't varied for this case."], "reacting_bonds": {"where_the_product's_search_began": "SiCl₃ goes to the Si rest atom and SiCl₃ to the Si adatom", "bonds_to_form": ["Si112–Si3", "Si113–Si110"], "bonds_to_break": ["Si112–Si113"], "bonds_free_to_break_or_stay": ["Si110–Si4"]}, "outcome": "No path for this step was found, so the barrier is unknown. One search ended thus: “The search with the potential found no path.” The product is the lowest that a separate search with the potential found, relaxed by DFT.", "values": [{"quantity": "barrier", "definition": "No path was found.", "eV": null}, {"quantity": "reaction energy", "definition": "The energy of the surface after the step less that of the reactants apart. It's negative where the step releases energy.", "eV": {"r²SCAN+rVV10": -2.53, "HSE06-D3(BJ)": -2.99, "rev-vdW-DF2": -2.37, "RPBE": -1.3}, "agreement": "The slab's 3 methods with dispersion agree on the sign, and span 0.62 eV, or 25% of r²SCAN+rVV10's value. RPBE, without dispersion, has the same sign as r²SCAN+rVV10.", "zero_point_term_to_add_eV": {"r²SCAN+rVV10": 0.05}}], "states": {"about": "All of these are r²SCAN+rVV10's, unless a key names another method. An atom's number is its place in the cell, and a bonded neighbour is any atom within about 1.3 times the sum of the covalent radii, which at a saddle can be a mere contact. Energies count from the surface before the step, with any arriving gas far away. Bader's charges are left out where their basins were doubtful, and on a slab with covalent bonds between like atoms, where their signs can mislead. Löwdin's are on another scale, and are too positive by the electrons that their orbitals miss, as their mean shows. A slab's gap and edges are those of the whole thin slab at its k-points, surface states and underside included, so they aren't the material's own. Those points omit Γ, so they can overstate even the slab's gap, and serve only to compare states. Where a molecule has no bound empty level, its LUMO is a state of its box. The dipole is the whole cell's, and is positive where its positive end is on top.", "in_order": [{"state": "the surface before the step", "is": "a minimum", "lengths_Å": {"Si110–Si4": 2.47}, "bonded_neighbours_Å": {"Si3": "Si15 2.35, Si17 2.35, Si14 2.35", "Si4": "Si16 2.39, Si13 2.40, Si18 2.40, Si110 2.47", "Si110": "Si16 2.40, Si2 2.46, Si4 2.47, Si6 2.47"}, "loewdin_charges_e": {"Si3": -0.18, "Si4": 0.07, "Si110": 0.15, "mean of all atoms": 0.04}, "gap_eV": {"r²SCAN+rVV10": 0.8, "HSE06-D3(BJ)": 1.12}, "band_edges_from_the_vacuum_eV": {"r²SCAN+rVV10": {"highest_filled": -5.12, "lowest_empty": -4.32}, "HSE06-D3(BJ)": {"highest_filled": -5.25, "lowest_empty": -4.12}}, "dipole_e_Å": -0.23}, {"state": "the arriving gas", "is": "a molecule of Si₂Cl₆", "lengths_Å": {"Si112–Si113": 2.33}, "bonded_neighbours_Å": {"Si112": "Cl117 2.03, Cl119 2.03, Cl118 2.03, Si113 2.33", "Si113": "Cl114 2.03, Cl115 2.03, Cl116 2.03, Si112 2.33"}, "loewdin_charges_e": {"Si112": 0.91, "Si113": 0.91, "mean of all atoms": 0.08}, "homo_lumo_gap_eV": {"r²SCAN+rVV10": 6.07, "HSE06-D3(BJ)": 6.81}}, {"state": "the surface after the step", "is": "a minimum", "energy_eV": -2.53, "lengths_Å": {"Si112–Si3": 2.34, "Si113–Si110": 2.35, "Si112–Si113": 5.27, "Si110–Si4": 2.46}, "bonded_neighbours_Å": {"Si3": "Si15 2.34, Si14 2.34, Si17 2.34, Si112 2.34", "Si4": "Si16 2.36, Si13 2.41, Si18 2.41, Si110 2.46", "Si110": "Si113 2.35, Si4 2.46, Si2 2.46, Si6 2.46, Si16 2.67", "Si112": "Cl118 2.05, Cl117 2.05, Cl119 2.05, Si3 2.34", "Si113": "Cl115 2.04, Cl114 2.05, Cl116 2.05, Si110 2.35"}, "loewdin_charges_e": {"Si3": -0.02, "Si4": 0.03, "Si110": 0.05, "Si112": 0.91, "Si113": 0.92, "mean of all atoms": 0.04}, "gap_eV": {"r²SCAN+rVV10": 0.69, "HSE06-D3(BJ)": 1.0}, "band_edges_from_the_vacuum_eV": {"r²SCAN+rVV10": {"highest_filled": -5.37, "lowest_empty": -4.68}, "HSE06-D3(BJ)": {"highest_filled": -5.55, "lowest_empty": -4.55}}, "dipole_e_Å": -0.47}]}, "structures": {"about": "Positions in Å of the reacting groups and the atoms that hold them, with the vacuum along +z. The slab is periodic in its plane, so two bonded atoms may be printed a cell apart. The minima and saddles are r²SCAN+rVV10's.", "the surface before the step": "Si2 8.93 0.10 17.57; Si3 5.55 1.92 18.18; Si4 12.09 1.92 17.57; Si6 8.93 3.75 17.57; Si13 13.24 -0.12 17.06; Si14 6.58 0.13 17.06; Si15 3.48 1.93 17.06; Si16 9.98 1.93 16.45; Si17 6.58 3.72 17.06; Si18 13.24 3.97 17.06; Si110 9.98 1.92 18.85", "the surface after the step": "Si2 9.02 0.17 17.65; Si3 5.54 1.92 17.73; Si4 12.01 1.92 17.63; Si6 9.02 3.68 17.65; Si13 13.20 -0.10 17.08; Si14 6.69 0.01 17.04; Si15 3.32 1.92 17.00; Si16 9.99 1.92 16.40; Si17 6.69 3.84 17.04; Si18 13.21 3.95 17.08; Si110 10.01 1.92 19.06; Si112 5.48 1.92 20.07; Si113 10.60 1.92 21.34; Cl114 11.76 3.58 21.64; Cl115 9.11 1.93 22.73; Cl116 11.75 0.25 21.64; Cl117 6.41 3.58 20.84; Cl118 6.41 0.27 20.84; Cl119 3.56 1.92 20.79"}, "run_times": ["relaxations with the learned potential PET-MAD and D3(BJ) (111 atoms): 31 s on 8 vCPUs (AMD EPYC).", "search for the step's paths with the learned potential PET-MAD and D3(BJ), 2 runs (119 atoms): 4,919 to 13,133 s each on 16 vCPUs (AMD EPYC).", "search for the lowest product with the learned potential PET-MAD and D3(BJ) (119 atoms): 416 s on 16 vCPUs (AMD EPYC).", "r²SCAN+rVV10 relaxation in our DFT code, with the learned potential PET-MAD choosing the steps, 2 runs (111 to 119 atoms): 46 to 97 s each on 16 vCPUs (AMD EPYC, Intel Xeon).", "r²SCAN+rVV10 single point in our DFT code, with a search for lower electronic states, 2 runs (111 to 119 atoms): 126 to 499 s each on 16 vCPUs (AMD EPYC, Intel Xeon).", "r²SCAN+rVV10 relaxation of a molecule in our DFT code, with the learned potential PET-MAD choosing the steps (8 atoms): 15 s on 8 vCPUs (AMD EPYC).", "r²SCAN+rVV10 single point of a molecule in our DFT code, with a search for lower electronic states (8 atoms): 18 s on 8 vCPUs (AMD EPYC).", "rev-vdW-DF2 single point of a molecule in our DFT code, with a search for lower electronic states (8 atoms): 18 s on 8 vCPUs (AMD EPYC).", "RPBE single point of a molecule in our DFT code, with a search for lower electronic states (8 atoms): 8 s on 8 vCPUs (AMD EPYC).", "HSE06-D3(BJ) single point of a molecule in our DFT code, with a search for lower electronic states (8 atoms): 22 s on 8 vCPUs (AMD EPYC).", "rev-vdW-DF2 single point in our DFT code, with a search for lower electronic states, 2 runs (111 to 119 atoms): 88 to 338 s each on 16 vCPUs (AMD EPYC, Intel Xeon).", "RPBE single point in our DFT code, with a search for lower electronic states, 2 runs (111 to 119 atoms): 73 to 131 s each on 16 vCPUs (AMD EPYC).", "HSE06-D3(BJ) single point in our DFT code, with a search for lower electronic states (111 atoms): 20 s on one H200.", "HSE06-D3(BJ) single point in our DFT code, with a search for lower electronic states (119 atoms): 24 s on one H100.", "r²SCAN+rVV10 force constants by finite differences in our DFT code, 2 runs (111 to 119 atoms): 560 to 1,155 s each on 16 vCPUs (AMD EPYC).", "r²SCAN+rVV10 force constants by finite differences in our DFT code (8 atoms): 120 s on 8 vCPUs (AMD EPYC)."]}